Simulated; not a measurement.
{"property": "hyperfine couplings of a paramagnetic defect, as ESR and ENDOR would see them", "host": "4H-SiC", "formula": "SiC", "defect": "C on a site of Si next to a vacancy of Si", "symbol": "C_Si–v_Si", "charge": -2, "spin_S": "1", "lies_on": "the hexagonal site of Si and the quasi-cubic site of Si", "method": "Every coupling is calculated by DFT, and not measured, in the plane-wave PAW program VASP 6.6.1 (a patched build), with the tensors as in Szász, Hornos, Marsman and Gali (Phys. Rev. B 88, 075202). Each is under its method's name: the screened hybrid HSE06; DD-PBE0, an unscreened hybrid with a share of 1/ε∞ = 0.151 of exact exchange (with ε∞ from r²SCAN in our DFT code); the meta-GGA r²SCAN; or the GGA PBEsol. With less exact exchange a trapped carrier tends to spread further. The cell has 160 sites, on r²SCAN's lattice from our DFT code, with the Γ point alone, a cutoff of 400 eV and the PAW files C and Si_GW. The starting structure and the spin came from an earlier search over sites, shapes and spins, in r²SCAN and HSE06 in our DFT code. HSE06 relaxed it at that spin, aiming at forces under 0.05 eV/Å. Each method was then made self-consistent at that one structure and spin, from HSE06's orbitals. To show the one k-point's error, which is probably smaller in the hybrids, PBEsol was also run on a 2×2×2 Monkhorst–Pack mesh. The contact term includes VASP's perturbative term for the core's polarisation at C, which VASP finds with a GGA's potential in every method. It leaves out the frozen core's polarisation at Si. The calculation is scalar-relativistic, with no spin–orbit coupling, and so has no g shift and no orbital term. It has no vibrations either. Nuclear spins, moments and abundances are from EasySpin's table, after Stone (IAEA INDC(NDS)-0658 and 0650).", "lab_check": "For nuclei other than transition-metal guests' own, the method passed its check against 73 measured couplings of 45 centres: HSE06's median error in a coupling's size was 7%, with 65 within 30%. DD-PBE0's was 7%, r²SCAN's 10% and PBEsol's 19%. HSE06's median error in 16 measured quadrupole couplings' sizes was 8%, and 58 of 71 centres had the point group of their source's model. Signs weren't checked, and many of the measured values were read from abstracts or from others' tables. Another 8 measured centres have no finished calculation.", "known_error": "In tests in HSE06 on a few centres, the largest coupling of the atom with the most spin changed by up to 7% in a cell twice as large (5 centres, in SiC, AlN, Si₃N₄ and HfO₂), by up to 3% with a higher cutoff and finer grids (9 centres), and by under 1% when relaxed further (10). In the first two of those tests, weaker couplings changed by up to 11% and 6%. All of those were at the Γ point. For five more centres in smaller cells of InGaZnO₄, In₂O₃ and ZnO, three of them at a mean-value point, the higher cutoff and finer grids changed none by over 4%. In narrower gaps the spin reaches further, and the errors are larger: for Se⁺ in Si, in PBEsol, 512 sites on a mesh changed the nearest Si's coupling by about 20%, and a weaker one by over a factor of two. Each PAW file was tested on a few small radicals or free ions, against all-electron X2C in PySCF in the same functional, with the coupling's operator by our own code. Each isotope below has VASP's error in a for the worst test with s-like spin, and for the worst with pure p or d spin, whose a comes from polarisation alone, where there was such a test. Those errors are percentages of the all-electron HSE06 value, and a positive one lies on the side away from zero. With p or d spin, much of r²SCAN's and PBEsol's difference from HSE06 in a is this error in the core's treatment, so b and the atoms' spins compare the functionals more fairly. The field gradients weren't tested in that way. Quadrupole couplings of B, Zn, Ga, Ge and In may be somewhat off. Searching 61 defects again, with three times the random moves, found a lower state at 7 of their 183 stable charges (4%).", "definitions": "Couplings are for H = S·A·I, with the state's whole spin S, and include the sign of the isotope's magnetic moment. The isotropic part a is the contact term. The axial part b is half of the dipolar principal value of largest size, so an axial tensor has a + 2b along its axis and a − b across it. At g = 2, 28.0 MHz splits a line by 1 mT. Vzz is the electric field gradient's principal value of largest size, and η is |Vxx − Vyy|/|Vzz|. In the methods other than HSE06, b and Vzz are from the principal values whose axes lie nearest to HSE06's. An atom's spin is the net spin, in electrons, of all the space that is nearer to it than to any other atom, so a vacancy's is shared among its neighbours. The parts by angular momentum are those within its PAW sphere, which misses much of a diffuse orbital and can take in some of a neighbour's. Places are in Å from the defect's middle. They and the axes are in the Cartesian frame of the primitive cell below. A small v is a vacancy.", "notes": ["Another state, with Sz = 0, was relaxed too, and in HSE06 lies 0.05 eV above this one. That one has opposed spins, and so is a mixture of spin states, whose own energies usually lie further apart."], "structure_in_HSE06": {"in_words": "One C lies on a 4-fold site of Si, with 4 C at 1.57 to 1.69 Å. A 4-fold site of Si is empty, 3.14 Å from the C. A host's atom between the sites, with an empty site beside it, has sometimes just swung aside, with its bonds whole.", "atoms_as_element_x_y_z_spin": ["C 0.79 0.46 -1.28 -0.01", "C 0.93 0.54 0.29 0.72", "C 0.76 2.02 -1.83 0.01", "C 2.13 -0.36 -1.83 0.02", "C -0.60 -0.34 -1.80 0.06", "C -2.45 0.50 0.60 0.32", "C -0.79 -0.47 3.32 0.02", "C -0.79 -2.40 0.59 0.57"]}, "spin_on_all_atoms_by_element": {"HSE06": {"C": 1.94, "Si": 0.06}, "DD-PBE0": {"C": 1.92, "Si": 0.08}, "r²SCAN": {"C": 1.95, "Si": 0.05}, "PBEsol": {"C": 1.87, "Si": 0.13}, "PBEsol on the mesh": {"C": 1.86, "Si": 0.14}}, "isotopes": {"¹³C": {"I": "1/2", "γ/2π_MHz/T": 10.708, "natural_abundance_percent": 1.07, "tests_on_radicals": {"with s-like spin": {"all_electron_a_in_HSE06_MHz": 288, "VASP's_error_percent": {"HSE06": 1, "r²SCAN": 9, "PBEsol": 5}}, "with pure p spin": {"all_electron_a_in_HSE06_MHz": 83.2, "VASP's_error_percent": {"HSE06": 5, "r²SCAN": 40, "PBEsol": 19}}, "VASP's_error_in_b_in_HSE06_percent": 3}}, "²⁹Si": {"I": "1/2", "γ/2π_MHz/T": -8.465, "natural_abundance_percent": 4.6832, "tests_on_radicals": {"with s-like spin": {"all_electron_a_in_HSE06_MHz": -416, "VASP's_error_percent": {"HSE06": 1, "r²SCAN": -5, "PBEsol": 2}}, "with pure p spin": {"all_electron_a_in_HSE06_MHz": -145, "VASP's_error_percent": {"HSE06": 3, "r²SCAN": -15, "PBEsol": 8}}, "VASP's_error_in_b_in_HSE06_percent": -1}}}, "about_the_shells": "No symmetry was imposed on the runs. The approximate point group has those of the crystal's operations that keep the nearby atoms within 0.07 Å (0.2 Å in a flexible network, if its bonds match), and the main spins and their couplings within 15%, in HSE06 or on a mesh if one was run. Spins and tensors are averaged over it, since the supercell and its k-point often have less symmetry than the defect. Where they split like nuclei by more than that, the group found is too low. A shell is the nuclei of one element that lie about as far from the defect's middle and whose principal values match within about 5% of the largest, by symmetry or by chance. Its values are their mean, and its place, neighbours and axis are those of one of them. Only the defect's own atoms, those with the most spin and the most strongly coupled are given, and none that lies nearly as close to the defect's image in the next cell. The values are for one frozen structure, whose spin can be gathered on fewer atoms than ESR finds. A real centre that hops or tunnels between like distortions shows their average, and one on another of the host's sites may differ.", "approximate_point_group": "C1", "shells": [{"nucleus": "¹³C", "count": 1, "role": "the defect's own", "place_Å": "0.79 0.46 -1.28", "from_the_nearest_atom_with_the_most_spin_Å": 1.57, "neighbours": "4 C at 1.57 to 1.69 Å", "spin_on_each_atom": {"HSE06": -0.013, "DD-PBE0": -0.01, "r²SCAN": -0.017, "PBEsol": -0.002, "PBEsol on the mesh": -0.002}, "spin_in_its_sphere_in_HSE06": {"s": -0.005, "p": -0.021}, "isotropic_a_MHz": {"HSE06": -15.1, "DD-PBE0": -13.5, "r²SCAN": -14.4, "PBEsol": -10.9, "PBEsol on the mesh": -10.9}, "core's_part_of_a_in_HSE06_MHz": 2.02, "axial_b_MHz": {"HSE06": 0.42, "DD-PBE0": 0.42, "r²SCAN": 0.42, "PBEsol": 0.36, "PBEsol on the mesh": 0.39}, "principal_values_in_HSE06_MHz": [-15.6, -15.5, -14.3], "axis_of_b_in_HSE06": "-0.04 -0.06 1.00"}, {"nucleus": "¹³C", "count": 1, "role": "the one with the most spin in HSE06", "place_Å": "0.93 0.54 0.29", "neighbours": "1 C at 1.57 Å and 2 Si at 1.89 Å", "spin_on_each_atom": {"HSE06": 0.72, "DD-PBE0": 0.695, "r²SCAN": 0.715, "PBEsol": 0.628, "PBEsol on the mesh": 0.626}, "spin_in_its_sphere_in_HSE06": {"s": 0.03, "p": 0.366}, "isotropic_a_MHz": {"HSE06": 62.4, "DD-PBE0": 56.0, "r²SCAN": 87.8, "PBEsol": 44.4, "PBEsol on the mesh": 45.0}, "core's_part_of_a_in_HSE06_MHz": -37.8, "axial_b_MHz": {"HSE06": 32.3, "DD-PBE0": 31.5, "r²SCAN": 33.1, "PBEsol": 28.2, "PBEsol on the mesh": 28.1}, "principal_values_in_HSE06_MHz": [127, 30.9, 29.4], "axis_of_b_in_HSE06": "0.84 0.48 -0.25"}, {"nucleus": "¹³C", "count": 1, "place_Å": "-0.79 -2.40 0.59", "from_the_nearest_atom_with_the_most_spin_Å": 3.42, "neighbours": "3 Si at 1.82 to 1.83 Å", "spin_on_each_atom": {"HSE06": 0.566, "DD-PBE0": 0.529, "r²SCAN": 0.558, "PBEsol": 0.473, "PBEsol on the mesh": 0.469}, "spin_in_its_sphere_in_HSE06": {"s": 0.025, "p": 0.283}, "isotropic_a_MHz": {"HSE06": 54.7, "DD-PBE0": 48.0, "r²SCAN": 71.5, "PBEsol": 38.9, "PBEsol on the mesh": 39.8}, "core's_part_of_a_in_HSE06_MHz": -28.5, "axial_b_MHz": {"HSE06": 24.8, "DD-PBE0": 23.3, "r²SCAN": 25.3, "PBEsol": 20.4, "PBEsol on the mesh": 20.1}, "principal_values_in_HSE06_MHz": [104, 30.1, 29.6], "axis_of_b_in_HSE06": "-0.04 0.95 0.31"}, {"nucleus": "¹³C", "count": 1, "place_Å": "-2.45 0.50 0.60", "from_the_nearest_atom_with_the_most_spin_Å": 3.39, "neighbours": "3 Si at 1.80 to 1.81 Å", "spin_on_each_atom": {"HSE06": 0.315, "DD-PBE0": 0.336, "r²SCAN": 0.32, "PBEsol": 0.352, "PBEsol on the mesh": 0.325}, "spin_in_its_sphere_in_HSE06": {"s": 0.015, "p": 0.163}, "isotropic_a_MHz": {"HSE06": 36.0, "DD-PBE0": 34.9, "r²SCAN": 43.0, "PBEsol": 31.9, "PBEsol on the mesh": 30.9}, "core's_part_of_a_in_HSE06_MHz": -16.3, "axial_b_MHz": {"HSE06": 14.1, "DD-PBE0": 15.0, "r²SCAN": 14.6, "PBEsol": 15.2, "PBEsol on the mesh": 13.8}, "principal_values_in_HSE06_MHz": [64.3, 22.2, 21.6], "axis_of_b_in_HSE06": "0.80 -0.53 0.28"}, {"nucleus": "²⁹Si", "count": 2, "place_Å": "2.24 -0.46 1.21", "from_the_nearest_atom_with_the_most_spin_Å": 1.89, "neighbours": "4 C at 1.87 to 1.91 Å", "spin_on_each_atom": {"HSE06": 0.007, "DD-PBE0": 0.009, "r²SCAN": 0.004, "PBEsol": 0.012, "PBEsol on the mesh": 0.012}, "spin_in_its_sphere_in_HSE06": {"s": -0.004, "p": -0.009, "d": 0.01}, "isotropic_a_MHz": {"HSE06": 18.4, "DD-PBE0": 16.6, "r²SCAN": 18.3, "PBEsol": 13.7, "PBEsol on the mesh": 13.4}, "axial_b_MHz": {"HSE06": 0.5, "DD-PBE0": 0.42, "r²SCAN": 0.46, "PBEsol": 0.29, "PBEsol on the mesh": 0.27}, "principal_values_in_HSE06_MHz": [19.4, 18.1, 17.8], "axis_of_b_in_HSE06": "0.99 -0.10 0.11"}, {"nucleus": "²⁹Si", "count": 1, "place_Å": "0.74 -3.11 1.30", "from_the_nearest_atom_with_the_most_spin_Å": 3.78, "neighbours": "4 C at 1.82 to 1.91 Å", "spin_on_each_atom": {"HSE06": 0.006, "DD-PBE0": 0.007, "r²SCAN": 0.003, "PBEsol": 0.011, "PBEsol on the mesh": 0.012}, "spin_in_its_sphere_in_HSE06": {"s": -0.003, "p": -0.006, "d": 0.01}, "isotropic_a_MHz": {"HSE06": 14.9, "DD-PBE0": 13.1, "r²SCAN": 14.0, "PBEsol": 10.3, "PBEsol on the mesh": 8.49}, "axial_b_MHz": {"HSE06": 0.37, "DD-PBE0": 0.31, "r²SCAN": 0.36, "PBEsol": 0.19, "PBEsol on the mesh": 0.06}, "principal_values_in_HSE06_MHz": [15.6, 14.9, 14.2]}, {"nucleus": "²⁹Si", "count": 1, "place_Å": "-0.75 -2.18 -1.22", "from_the_nearest_atom_with_the_most_spin_Å": 3.53, "neighbours": "4 C at 1.83 to 1.93 Å", "spin_on_each_atom": {"HSE06": 0.007, "DD-PBE0": 0.008, "r²SCAN": 0.004, "PBEsol": 0.012, "PBEsol on the mesh": 0.012}, "spin_in_its_sphere_in_HSE06": {"s": -0.003, "p": -0.008, "d": 0.01}, "isotropic_a_MHz": {"HSE06": 15.2, "DD-PBE0": 13.4, "r²SCAN": 14.7, "PBEsol": 10.7, "PBEsol on the mesh": 10.5}, "axial_b_MHz": {"HSE06": 0.21, "DD-PBE0": 0.17, "r²SCAN": 0.21, "PBEsol": 0.14, "PBEsol on the mesh": 0.15}, "principal_values_in_HSE06_MHz": [15.6, 15.0, 15.0], "axis_of_b_in_HSE06": "-0.20 0.53 0.82"}, {"nucleus": "¹³C", "count": 2, "place_Å": "3.83 0.43 0.65", "from_the_nearest_atom_with_the_most_spin_Å": 2.92, "neighbours": "4 Si at 1.87 to 1.90 Å", "spin_on_each_atom": {"HSE06": 0.032, "DD-PBE0": 0.033, "r²SCAN": 0.033, "PBEsol": 0.035, "PBEsol on the mesh": 0.034}, "spin_in_its_sphere_in_HSE06": {"s": 0.003, "p": 0.017}, "isotropic_a_MHz": {"HSE06": 10.5, "DD-PBE0": 10.3, "r²SCAN": 11.4, "PBEsol": 10.0, "PBEsol on the mesh": 9.77}, "core's_part_of_a_in_HSE06_MHz": -1.5, "axial_b_MHz": {"HSE06": 1.73, "DD-PBE0": 1.77, "r²SCAN": 1.83, "PBEsol": 1.84, "PBEsol on the mesh": 1.78}, "principal_values_in_HSE06_MHz": [14.0, 8.8, 8.73], "axis_of_b_in_HSE06": "0.98 0.19 -0.03"}], "zero_field_splitting": {"about": "It's for H = D(Sz² − S(S+1)/3) + E(Sx² − Sy²), and has only the electrons' magnetic dipole interaction, in one spin-polarised determinant. That leaves out spin–orbit coupling, which matters beside heavier atoms, or where two spins share one atom or a diatomic. It isn't corrected for spin contamination, which can change it by tens of per cent. A D or an E under about 150 MHz can be wholly the supercell's, and where E is near D/3, D's sign means little. Unless symmetry makes it zero, a small E beside a large D is rough, and is given only as a bound. It missed its check against 8 measured centres in diamond, SiC and h-BN: HSE06's median error in D's size was 42%, with 6 too large, and PBEsol's was 23%.", "D_MHz": {"HSE06": 2402, "DD-PBE0": 2228, "r²SCAN": 2577, "PBEsol": 1983}, "size_of_E_MHz": {"HSE06": 793, "DD-PBE0": 683, "r²SCAN": 845, "PBEsol": 506}, "axis_in_HSE06": "0.19 -0.02 0.98"}, "agreement_between_methods": {"about": "Each is against HSE06. The overlap is 1 − Σ|s − s′|/Σ(|s| + |s′|) over all atoms, and is 1 where their spins are the same. The counts and the mean are over the shells above that have a principal value of 5 MHz or more in HSE06, and the mean is of the changes' sizes, in the principal value whose axis lies nearest to that of HSE06's largest.", "DD-PBE0": {"overlap_of_the_atoms'_spins": 0.97, "shells_with_the_same_sign_of_a": "8 of 8", "same_strongest_shell": true, "mean_change_in_the_largest_principal_value_percent": 8}, "r²SCAN": {"overlap_of_the_atoms'_spins": 0.98, "shells_with_the_same_sign_of_a": "8 of 8", "same_strongest_shell": true, "mean_change_in_the_largest_principal_value_percent": 9}, "PBEsol": {"overlap_of_the_atoms'_spins": 0.91, "shells_with_the_same_sign_of_a": "8 of 8", "same_strongest_shell": true, "mean_change_in_the_largest_principal_value_percent": 21}}, "host_crystal": {"space_group": "P6_3mc", "primitive_cell_Å": ["3.0779 0.0000 0.0000", "-1.5390 2.6655 0.0000", "0.0000 0.0000 10.0772"], "supercell_matrix": [[0, 4, 0], [2, -1, -1], [-5, -2, 0]], "nearest_image_Å": 12.3}, "run_times": ["a rough start in PBEsol or PBEsol+U, an HSE06 relaxation, and the couplings in HSE06 and then in the three other methods, and in PBEsol on a mesh, in VASP (159 atoms): 2,703 s on 16 vCPUs (AMD EPYC).", "a rough start in PBEsol or PBEsol+U and an HSE06 relaxation of the other state, in VASP (159 atoms): 705 s on 16 vCPUs (Intel Xeon)."]}